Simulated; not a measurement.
{"formula": "Sr3(BO3)2", "space_group": "R-3c", "property": "surface energy and band edges", "of": {"face": "(0 0 0 1)", "termination": "BO3, with 3 Sr at 0.39 Å beneath it as cut"}, "method": {"name": "r²SCAN on a slab, with HSE06 for the band edges that are marked so", "program": "dft", "known_error": "In our tests on ten faces, ionisation energies were on average 0.4 eV off in HSE06 and 0.8 in r²SCAN, and up to 1.1 and 1.7 too low (MgO), and seven faces' affinities 0.3 and 0.4 eV off on average, and up to 0.9 and 1.2; the surface energy is untested."}, "notes": ["The band edges are the crystal's own, and leave out the face's states in the gap.", "The cut breaks 16.9 Sr–O (2.50 to 2.92 Å) bonds per nm², for the two new faces together.", "The slab is bare and stoichiometric. A learned potential (PET-OMat) chose its cut and starting positions, from which r²SCAN relaxed it, with its middle held. A reconstruction may have been missed.", "The remaining notes are on the crystal's structure and ground state.", "The gap in r²SCAN is typically 20 to 30% too narrow, by our tests."], "structure": {"cell": {"a": 9.055, "c": 12.534}, "sites": [["Sr", "18e", 0.3547, 0, 0.25], ["B", "12c", 0, 0, 0.1156], ["O", "36f", 0.01, 0.1581, 0.3857]], "relaxed_in": "r²SCAN", "starting_structure": "a measured one from the Crystallography Open Database", "slab": {"atoms": 110, "thickness_A": 20.9, "surface_cell": {"a": 9.05, "b": 9.05, "gamma": 120.0}}}, "values": {"surface_energy_J_per_m2": 0.6, "ionisation_energy_eV": 5.05, "electron_affinity_eV": -0.14, "ionisation_energy_hse06_eV": 5.87, "electron_affinity_hse06_eV": -0.42, "filled_surface_states_above_valence_top_eV": 0.28, "tensile_surface_stress_averaged_over_directions_N_per_m": -0.2, "outer_atoms_move_out_from_slab_middle_A": {"O": -0.16, "B": -0.14}}, "ground_state": {"method": "r²SCAN", "program": "dft", "energy_above_hull_meV_per_atom": 0, "magnetic_order": "none"}, "notes_on_the_results": {"notes": ["The slab's lowest empty level lies 0.8 eV below the crystal's conduction band. It isn't counted as a state of the face, since it is bound by under 0.7 eV, if at all, and so probably spreads into the vacuum."]}, "run_times": {"this_property": ["The learned potential PET-OMat, first guess at the structure, which DFT may not use (22 atoms): 10 s on 4 vCPUs (Intel Xeon).", "The learned potential PET-OMat, screening and relaxations of candidate slabs, 3 runs (at most 128 atoms): from 2.0 min (1 face) to 11 min (12 faces) on 16 vCPUs, summing to 19 min.", "r²SCAN relaxation in a fixed cell, 6 runs (cell with vacuum): from 14 s (66 atoms, 4 k-points, 5 steps) to 1.8 min (132 atoms, 4 k-points, 6 steps) on 16 vCPUs (AMD EPYC), summing to 4.9 min.", "r²SCAN single point, 10 runs: from 11 s (44 atoms, 36 k-points) to 78 s (132 atoms, 9 k-points, cell with vacuum) on 16 vCPUs (AMD EPYC), summing to 5.0 min.", "r²SCAN single point, 2 runs (22 atoms): 7 s (54 k-points) and 15 s (45 k-points) on 4 vCPUs (AMD EPYC).", "r²SCAN single point with band energies, 3 runs (9 k-points, cell with vacuum): from 57 s (110 atoms, bands at 6 k-points) to 2.6 min (132 atoms, bands at 14 k-points) on 16 vCPUs (AMD EPYC), summing to 4.9 min.", "r²SCAN single point with band energies (22 atoms, 3×3×3 k-mesh, bands at 1 k-point): 7 s on 4 vCPUs (AMD EPYC).", "HSE06 single point with band energies (22 atoms, 3×3×3 k-mesh, bands at 1 k-point): 18 s on 16 vCPUs (AMD EPYC).", "HSE06 single point, 2 runs (66 atoms, 4 k-points, cell with vacuum): 8.3 to 23 min each on 16 vCPUs (AMD EPYC).", "HSE06 single point (88 atoms, 4 k-points, cell with vacuum): 36 min on 32 vCPUs (AMD EPYC).", "Together these used 36 vCPU-hours.", "These runs were for 3 cuts of its faces together."]}}